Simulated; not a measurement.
{"material": "amorphous Si₀.₆B₀.₄O₁.₈ on 4H-SiC", "family": "amorphous insulators on GaN and silicon carbide", "design": {"channel": "4H-SiC", "host": "Si", "guest": "B", "share": 0.4, "nitrogen": 0}, "what": "one periodic stack of amorphous Si₀.₆B₀.₄O₁.₈ and 4H-SiC(0001), with two interfaces", "formula": "B16C120H24O84Si144", "method": "Quenched from the melt with the learned potential PET-MAD, and partly relaxed in r²SCAN with the channel's inner planes held. The barriers use this stack's line-up, HSE06 edges for the channel, and dielectric-dependent PBE0 edges for the vibrating glass. The channel is two mirrored halves, whose backs are capped with hydrogen and face each other across a gap.", "check_against_measurements": {"summary": "Barriers for holes were compared with 18 photoemission values from three groups, mostly of simple oxides on GaN. A change of insulator within one group's values was 0.63 eV off, against 1.03 eV for predicting no change, but among the metal oxides alone it was hardly better than predicting no change. Barriers for electrons failed the same check (1.6 eV off, no better than no change), and oxynitrides, the interface's own dipole and the other properties are unchecked.", "properties": {"barrier for holes": {"bar": "missed, with an error in a change of 0.63 eV, where 0.5 was allowed and predicting no change gives 1.03", "least_change_taken_as_resolved": "0.65 eV"}}, "failed": {"barrier for electrons": "an error in a change of 1.63 eV, against a bar of 0.50 and 1.60 for predicting no change"}}, "known_limit": "Against 12 measured cases on GaN and SiC, ten of this method's conduction edges were within about 0.8 eV, as often high as low. MgO's was about 3 eV too low, and that of an oxide of Al and Ti 1.5 eV too high. So a change in the barrier for electrons between insulators was no better than predicting none.", "caveats": ["By our own rule, a cell is partly crystallised if its cations' strongest Bragg peak is over half a perfect crystal's. Glassy ones have 0.15 to 0.4 of it, and some lie between.", "The hybrid's gaps of these glasses can miss those of real films by about 2 eV either way. Silica's is 9.9 eV against a measured 8.9 (Afanas'ev and Stesmans, 2000), and MgO's barriers on GaN are 2.3 eV for holes and 0.1 for electrons, against a measured 1.2 and 2.8 (Supardan and colleagues, 2019)."], "against_photoemission": "This very pair wasn't compared. In the check's SiO₂ on 4H-SiC, the insulator's conduction edge over the channel's valence edge is 0.13 eV above one group's measured value, and the barrier for holes is 0.88 eV above one group's measured value. This design may miss by another amount.", "quench_ps": 13.8, "partly_crystallised": false, "strongest_bragg_peak_of_the_cations": 0.157, "barriers_ev": {"electrons": 3.198, "holes": 4.059}, "r2scan_gap_at_one_k_point_ev": 3.127, "largest_force_left_ev_angstrom": 0.034, "structure_from_learned_potential": {"lattice_angstrom": [[9.228, 5.328, 0.0], [-9.228, 5.328, 0.0], [0.0, 0.0, 45.51]], "sites_fractional": [["Si", 0.999, 0.4994, 0.6006], ["Si", 0.1594, 0.8291, 0.6], ["Si", 0.0043, 0.9954, 0.6026], ["Si", 0.1623, 0.3366, 0.6031], ["Si", 0.334, 0.6766, 0.6019], ["Si", 0.333, 0.1743, 0.6021], ["Si", 0.5025, 0.5062, 0.6039], ["Si", 0.6621, 0.8313, 0.6025], ["Si", 0.4956, 0.9988, 0.6011], ["Si", 0.6679, 0.3363, 0.6012], ["Si", 0.8291, 0.6572, 0.6022], ["Si", 0.8362, 0.1716, 0.6038], ["C", 0.1652, 0.6666, 0.5875], ["C", 0.3291, 0.0023, 0.5886], ["C", 0.1643, 0.1694, 0.5888], ["C", 0.3333, 0.5041, 0.5906], ["C", 0.5008, 0.8361, 0.587], ["C", 0.5008, 0.3385, 0.5887], ["C", 0.6671, 0.6675, 0.5886], ["C", 0.8344, 0.0005, 0.5914], ["C", 0.6658, 0.1665, 0.5896], ["C", 0.8335, 0.4982, 0.5867], ["C", 0.993, 0.8273, 0.5874], ["C", 0.9985, 0.3332, 0.5871], ["Si", 0.1664, 0.6665, 0.5463], ["Si", 0.3326, 0.0008, 0.5469], ["Si", 0.166, 0.1673, 0.5471], ["Si", 0.3335, 0.5007, 0.5477], ["Si", 0.5002, 0.8335, 0.5463], ["Si", 0.5001, 0.3348, 0.547], ["Si", 0.6667, 0.6667, 0.5471], ["Si", 0.8337, 0.0002, 0.5479], ["Si", 0.667, 0.1667, 0.5473], ["Si", 0.8335, 0.4999, 0.5461], ["Si", 0.998, 0.8318, 0.5464], ["Si", 0.9996, 0.3329, 0.5465], ["C", 0.1667, 0.5, 0.5331], ["C", 0.3333, 0.8333, 0.5331], ["C", 0.1667, 1.0, 0.5331], ["C", 0.3333, 0.3333, 0.5331], ["C", 0.5, 0.6667, 0.5331], ["C", 0.5, 0.1667, 0.5331], ["C", 0.6667, 0.5, 0.5331], ["C", 0.8333, 0.8333, 0.5331], ["C", 0.6667, 1.0, 0.5331], ["C", 0.8333, 0.3333, 0.5331], ["C", 0.0, 0.6667, 0.5331], ["C", 0.0, 0.1667, 0.5331], ["Si", 0.1667, 0.5, 0.4915], ["Si", 0.3333, 0.8333, 0.4915], ["Si", 0.1667, 1.0, 0.4915], ["Si", 0.3333, 0.3333, 0.4915], ["Si", 0.5, 0.6667, 0.4915], ["Si", 0.5, 0.1667, 0.4915], ["Si", 0.6667, 0.5, 0.4915], ["Si", 0.8333, 0.8333, 0.4915], ["Si", 0.6667, 1.0, 0.4915], ["Si", 0.8333, 0.3333, 0.4915], ["Si", 0.0, 0.6667, 0.4915], ["Si", 0.0, 0.1667, 0.4915], ["C", 0.1667, 0.6667, 0.4776], ["C", 0.3333, 0.0, 0.4776], ["C", 0.1667, 0.1667, 0.4776], ["C", 0.3333, 0.5, 0.4776], ["C", 0.5, 0.8333, 0.4776], ["C", 0.5, 0.3333, 0.4776], ["C", 0.6667, 0.6667, 0.4776], ["C", 0.8333, 0.0, 0.4776], ["C", 0.6667, 0.1667, 0.4776], ["C", 0.8333, 0.5, 0.4776], ["C", 0.0, 0.8333, 0.4776], ["C", 0.0, 0.3333, 0.4776], ["Si", 0.1667, 0.6667, 0.4362], ["Si", 0.3333, 0.0, 0.4362], ["Si", 0.1667, 0.1667, 0.4362], ["Si", 0.3333, 0.5, 0.4362], ["Si", 0.5, 0.8333, 0.4362], ["Si", 0.5, 0.3333, 0.4362], ["Si", 0.6667, 0.6667, 0.4362], ["Si", 0.8333, 0.0, 0.4362], ["Si", 0.6667, 0.1667, 0.4362], ["Si", 0.8333, 0.5, 0.4362], ["Si", 0.0, 0.8333, 0.4362], ["Si", 0.0, 0.3333, 0.4362], ["C", 1.0, 0.5, 0.4225], ["C", 0.1667, 0.8333, 0.4225], ["C", 0.0, 0.0, 0.4225], ["C", 0.1667, 0.3333, 0.4225], ["C", 0.3333, 0.6667, 0.4225], ["C", 0.3333, 0.1667, 0.4225], ["C", 0.5, 0.5, 0.4225], ["C", 0.6667, 0.8333, 0.4225], ["C", 0.5, 1.0, 0.4225], ["C", 0.6667, 0.3333, 0.4225], ["C", 0.8333, 0.6667, 0.4225], ["C", 0.8333, 0.1667, 0.4225], ["Si", 1.0, 0.5, 0.3809], ["Si", 0.1667, 0.8333, 0.3809], ["Si", 0.0, 0.0, 0.3809], ["Si", 0.1667, 0.3333, 0.3809], ["Si", 0.3333, 0.6667, 0.3809], ["Si", 0.3333, 0.1667, 0.3809], ["Si", 0.5, 0.5, 0.3809], ["Si", 0.6667, 0.8333, 0.3809], ["Si", 0.5, 1.0, 0.3809], ["Si", 0.6667, 0.3333, 0.3809], ["Si", 0.8333, 0.6667, 0.3809], ["Si", 0.8333, 0.1667, 0.3809], ["C", 0.1667, 0.6667, 0.367], ["C", 0.3333, 0.0, 0.367], ["C", 0.1667, 0.1667, 0.367], ["C", 0.3333, 0.5, 0.367], ["C", 0.5, 0.8333, 0.367], ["C", 0.5, 0.3333, 0.367], ["C", 0.6667, 0.6667, 0.367], ["C", 0.8333, 0.0, 0.367], ["C", 0.6667, 0.1667, 0.367], ["C", 0.8333, 0.5, 0.367], ["C", 0.0, 0.8333, 0.367], ["C", 0.0, 0.3333, 0.367], ["H", 0.1667, 0.6667, 0.3435], ["H", 0.3333, 0.0, 0.3435], ["H", 0.1667, 0.1667, 0.3435], ["H", 0.3333, 0.5, 0.3435], ["H", 0.5, 0.8333, 0.3435], ["H", 0.5, 0.3333, 0.3435], ["H", 0.6667, 0.6667, 0.3435], ["H", 0.8333, 0.0, 0.3435], ["H", 0.6667, 0.1667, 0.3435], ["H", 0.8333, 0.5, 0.3435], ["H", 0.0, 0.8333, 0.3435], ["H", 0.0, 0.3333, 0.3435], ["Si", 0.004, 0.5005, 0.0034], ["Si", 0.1689, 0.8244, 0.9984], ["Si", 0.0001, 0.0027, 0.001], ["Si", 0.1678, 0.3341, 0.0016], ["Si", 0.3363, 0.6684, 0.0024], ["Si", 0.3235, 0.1556, 0.0007], ["Si", 0.4948, 0.4915, 0.9976], ["Si", 0.665, 0.8411, 0.9981], ["Si", 0.4999, 0.0117, 0.9987], ["Si", 0.6784, 0.3469, 0.9978], ["Si", 0.8385, 0.6715, 0.0004], ["Si", 0.8385, 0.17, 0.0002], ["C", 0.1693, 0.6663, 0.0162], ["C", 0.3303, 0.9946, 0.0141], ["C", 0.1666, 0.1675, 0.0152], ["C", 0.3362, 0.4996, 0.0139], ["C", 0.5014, 0.8413, 0.0129], ["C", 0.5001, 0.3284, 0.0116], ["C", 0.6638, 0.6671, 0.0107], ["C", 0.8319, 0.0, 0.0142], ["C", 0.672, 0.1742, 0.0117], ["C", 0.8375, 0.5053, 0.015], ["C", 0.0057, 0.8367, 0.0126], ["C", 0.0015, 0.3329, 0.0155], ["Si", 0.1672, 0.6673, 0.0564], ["Si", 0.3325, 0.9982, 0.0553], ["Si", 0.1667, 0.1667, 0.0559], ["Si", 0.334, 0.4995, 0.0554], ["Si", 0.5006, 0.8356, 0.0549], ["Si", 0.5004, 0.3325, 0.0544], ["Si", 0.6656, 0.6667, 0.0541], ["Si", 0.8326, 0.9997, 0.0554], ["Si", 0.6676, 0.1683, 0.0545], ["Si", 0.8335, 0.5006, 0.0558], ["Si", 0.0017, 0.8341, 0.0549], ["Si", 0.0001, 0.3328, 0.0562], ["C", 0.1667, 0.5, 0.069], ["C", 0.3333, 0.8333, 0.069], ["C", 0.1667, 1.0, 0.069], ["C", 0.3333, 0.3333, 0.069], ["C", 0.5, 0.6667, 0.069], ["C", 0.5, 0.1667, 0.069], ["C", 0.6667, 0.5, 0.069], ["C", 0.8333, 0.8333, 0.069], ["C", 0.6667, 1.0, 0.069], ["C", 0.8333, 0.3333, 0.069], ["C", 0.0, 0.6667, 0.069], ["C", 0.0, 0.1667, 0.069], ["Si", 0.1667, 0.5, 0.1107], ["Si", 0.3333, 0.8333, 0.1107], ["Si", 0.1667, 1.0, 0.1107], ["Si", 0.3333, 0.3333, 0.1107], ["Si", 0.5, 0.6667, 0.1107], ["Si", 0.5, 0.1667, 0.1107], ["Si", 0.6667, 0.5, 0.1107], ["Si", 0.8333, 0.8333, 0.1107], ["Si", 0.6667, 1.0, 0.1107], ["Si", 0.8333, 0.3333, 0.1107], ["Si", 0.0, 0.6667, 0.1107], ["Si", 0.0, 0.1667, 0.1107], ["C", 0.1667, 0.6667, 0.1245], ["C", 0.3333, 0.0, 0.1245], ["C", 0.1667, 0.1667, 0.1245], ["C", 0.3333, 0.5, 0.1245], ["C", 0.5, 0.8333, 0.1245], ["C", 0.5, 0.3333, 0.1245], ["C", 0.6667, 0.6667, 0.1245], ["C", 0.8333, 0.0, 0.1245], ["C", 0.6667, 0.1667, 0.1245], ["C", 0.8333, 0.5, 0.1245], ["C", 0.0, 0.8333, 0.1245], ["C", 0.0, 0.3333, 0.1245], ["Si", 0.1667, 0.6667, 0.166], ["Si", 0.3333, 0.0, 0.166], ["Si", 0.1667, 0.1667, 0.166], ["Si", 0.3333, 0.5, 0.166], ["Si", 0.5, 0.8333, 0.166], ["Si", 0.5, 0.3333, 0.166], ["Si", 0.6667, 0.6667, 0.166], ["Si", 0.8333, 0.0, 0.166], ["Si", 0.6667, 0.1667, 0.166], ["Si", 0.8333, 0.5, 0.166], ["Si", 0.0, 0.8333, 0.166], ["Si", 0.0, 0.3333, 0.166], ["C", 1.0, 0.5, 0.1797], ["C", 0.1667, 0.8333, 0.1797], ["C", 0.0, 0.0, 0.1797], ["C", 0.1667, 0.3333, 0.1797], ["C", 0.3333, 0.6667, 0.1797], ["C", 0.3333, 0.1667, 0.1797], ["C", 0.5, 0.5, 0.1797], ["C", 0.6667, 0.8333, 0.1797], ["C", 0.5, 1.0, 0.1797], ["C", 0.6667, 0.3333, 0.1797], ["C", 0.8333, 0.6667, 0.1797], ["C", 0.8333, 0.1667, 0.1797], ["Si", 1.0, 0.5, 0.2213], ["Si", 0.1667, 0.8333, 0.2213], ["Si", 0.0, 0.0, 0.2213], ["Si", 0.1667, 0.3333, 0.2213], ["Si", 0.3333, 0.6667, 0.2213], ["Si", 0.3333, 0.1667, 0.2213], ["Si", 0.5, 0.5, 0.2213], ["Si", 0.6667, 0.8333, 0.2213], ["Si", 0.5, 1.0, 0.2213], ["Si", 0.6667, 0.3333, 0.2213], ["Si", 0.8333, 0.6667, 0.2213], ["Si", 0.8333, 0.1667, 0.2213], ["C", 0.1667, 0.6667, 0.2352], ["C", 0.3333, 0.0, 0.2352], ["C", 0.1667, 0.1667, 0.2352], ["C", 0.3333, 0.5, 0.2352], ["C", 0.5, 0.8333, 0.2352], ["C", 0.5, 0.3333, 0.2352], ["C", 0.6667, 0.6667, 0.2352], ["C", 0.8333, 0.0, 0.2352], ["C", 0.6667, 0.1667, 0.2352], ["C", 0.8333, 0.5, 0.2352], ["C", 0.0, 0.8333, 0.2352], ["C", 0.0, 0.3333, 0.2352], ["H", 0.1667, 0.6667, 0.2587], ["H", 0.3333, 0.0, 0.2587], ["H", 0.1667, 0.1667, 0.2587], ["H", 0.3333, 0.5, 0.2587], ["H", 0.5, 0.8333, 0.2587], ["H", 0.5, 0.3333, 0.2587], ["H", 0.6667, 0.6667, 0.2587], ["H", 0.8333, 0.0, 0.2587], ["H", 0.6667, 0.1667, 0.2587], ["H", 0.8333, 0.5, 0.2587], ["H", 0.0, 0.8333, 0.2587], ["H", 0.0, 0.3333, 0.2587], ["Si", 0.1245, 0.8336, 0.7948], ["O", 0.9357, 0.9471, 0.691], ["O", 0.3538, 0.0182, 0.9127], ["O", 0.9937, 0.9263, 0.9043], ["O", 0.0069, 0.1387, 0.8263], ["Si", 0.3856, 0.8769, 0.8296], ["O", 0.7963, 0.483, 0.8667], ["Si", 0.4203, 0.9341, 0.8942], ["O", 0.9931, 0.1586, 0.7275], ["O", 0.7176, 0.4713, 0.6818], ["Si", 0.6267, 0.9036, 0.741], ["B", 0.3235, 0.5765, 0.8375], ["O", 0.2227, 0.8407, 0.8223], ["O", 0.285, 0.1096, 0.9658], ["O", 0.2102, 0.9872, 0.6728], ["O", 0.9178, 0.5591, 0.9194], ["B", 0.112, 0.9053, 0.7435], ["O", 0.2101, 0.6178, 0.7077], ["O", 0.6281, 0.6536, 0.8704], ["O", 0.9958, 0.3756, 0.6877], ["O", 0.8605, 0.2013, 0.6397], ["O", 0.1746, 0.549, 0.9223], ["O", 0.7229, 0.7266, 0.6812], ["O", 0.4262, 0.4375, 0.9101], ["O", 0.2904, 0.5355, 0.8667], ["O", 0.1106, 0.0063, 0.8592], ["O", 0.1501, 0.0314, 0.7298], ["Si", 0.301, 0.1644, 0.6718], ["Si", 0.6355, 0.8756, 0.9274], ["B", 0.4553, 0.3881, 0.9359], ["O", 0.0579, 0.2103, 0.7771], ["O", 0.0233, 0.5061, 0.9679], ["O", 0.5197, 0.5302, 0.6401], ["B", 0.8002, 0.5044, 0.8367], ["O", 0.4823, 0.2762, 0.9333], ["O", 0.7495, 0.5385, 0.7626], ["B", 0.6236, 0.7544, 0.7859], ["O", 0.6304, 0.73, 0.8152], ["O", 0.867, 0.1796, 0.9643], ["Si", 0.9205, 0.6248, 0.7549], ["O", 0.1873, 0.2052, 0.6868], ["B", 0.4031, 0.8503, 0.6513], ["O", 0.5419, 0.4486, 0.7249], ["Si", 0.3788, 0.7235, 0.7017], ["O", 0.0116, 0.7587, 0.8746], ["B", 0.6, 0.1057, 0.7979], ["O", 0.2973, 0.7681, 0.8922], ["O", 0.5585, 0.9598, 0.9135], ["Si", 0.5802, 0.675, 0.6614], ["Si", 0.211, 0.5958, 0.8884], ["O", 0.4528, 0.2339, 0.6879], ["Si", 0.1129, 0.0694, 0.8269], ["O", 0.3243, 0.6603, 0.9669], ["Si", 0.1718, 0.6299, 0.9523], ["O", 0.0397, 0.9805, 0.6373], ["O", 0.7894, 0.9468, 0.9115], ["Si", 0.3841, 0.3719, 0.812], ["O", 0.6636, 0.0667, 0.7344], ["O", 0.4938, 0.0515, 0.9635], ["O", 0.4714, 0.4631, 0.9621], ["O", 0.9976, 0.4877, 0.6365], ["B", 0.9349, 0.0105, 0.9103], ["O", 0.7325, 0.873, 0.7212], ["O", 0.4506, 0.643, 0.6838], ["O", 0.7166, 0.3956, 0.9626], ["Si", 0.06, 0.4785, 0.7171], ["B", 0.6409, 0.1745, 0.7441], ["O", 0.6913, 0.5734, 0.9201], ["B", 0.8255, 0.2981, 0.8153], ["O", 0.3354, 0.2029, 0.6372], ["O", 0.9551, 0.3162, 0.8072], ["O", 0.3397, 0.7165, 0.6369], ["O", 0.4518, 0.9742, 0.8594], ["O", 0.4798, 0.975, 0.8024], ["Si", 0.0106, 0.1764, 0.9521], ["O", 0.3721, 0.7179, 0.8298], ["O", 0.8121, 0.4178, 0.8172], ["Si", 0.5827, 0.5006, 0.7585], ["O", 0.5215, 0.4448, 0.8341], ["B", 0.7966, 0.8483, 0.6981], ["O", 0.1739, 0.7845, 0.9625], ["O", 0.583, 0.65, 0.765], ["O", 0.6785, 0.3558, 0.6367], ["O", 0.0573, 0.5444, 0.8727], ["Si", 0.0001, 0.3514, 0.6528], ["B", 0.0046, 0.2209, 0.8037], ["Si", 0.943, 0.5907, 0.8843], ["O", 0.4544, 0.3821, 0.7797], ["O", 0.4598, 0.7921, 0.7323], ["O", 0.7064, 0.1627, 0.8186], ["O", 0.4774, 0.9802, 0.6367], ["B", 0.0481, 0.2575, 0.7497], ["O", 0.536, 0.7101, 0.9175], ["B", 0.7387, 0.4841, 0.6523], ["O", 0.1534, 0.3162, 0.9656], ["Si", 0.594, 0.3577, 0.7045], ["O", 0.2751, 0.2035, 0.8195], ["O", 0.9537, 0.5288, 0.7317], ["Si", 0.5689, 0.5928, 0.903], ["Si", 0.7922, 0.543, 0.9419], ["O", 0.6143, 0.1858, 0.7731], ["O", 0.8128, 0.6178, 0.6378], ["O", 0.0094, 0.6668, 0.7859], ["Si", 0.404, 0.1086, 0.9432], ["O", 0.9965, 0.0265, 0.9656], ["O", 0.6349, 0.812, 0.6381], ["Si", 0.0634, 0.0833, 0.7084], ["O", 0.2075, 0.9046, 0.7639], ["O", 0.6566, 0.2778, 0.7246], ["B", 0.0396, 0.8968, 0.8789], ["O", 0.3131, 0.4772, 0.8167], ["O", 0.0917, 0.3978, 0.744], ["B", 0.122, 0.9248, 0.6494], ["O", 0.9771, 0.7834, 0.7389], ["O", 0.6583, 0.8708, 0.9628], ["O", 0.1415, 0.3471, 0.6389], ["O", 0.4006, 0.8563, 0.6808], ["O", 0.0549, 0.9339, 0.8043], ["O", 0.6554, 0.8881, 0.7759], ["O", 0.1385, 0.8195, 0.6357], ["Si", 0.643, 0.6159, 0.8368], ["O", 0.0175, 0.1564, 0.9173], ["O", 0.7924, 0.6231, 0.8275], ["O", 0.8551, 0.6762, 0.9649]]}, "structure_after_r2scan": {"lattice_angstrom": [[9.228, 5.328, 0.0], [-9.228, 5.328, 0.0], [0.0, 0.0, 45.51]], "sites_fractional": [["Si", 0.9987, 0.4982, 0.6007], ["Si", 0.1594, 0.8283, 0.6001], ["Si", 0.0039, 0.9946, 0.6026], ["Si", 0.1622, 0.3351, 0.603], ["Si", 0.3333, 0.6747, 0.6018], ["Si", 0.3326, 0.1732, 0.6021], ["Si", 0.5022, 0.5051, 0.6037], ["Si", 0.6619, 0.8306, 0.6024], ["Si", 0.495, 0.9973, 0.6014], ["Si", 0.6673, 0.335, 0.6012], ["Si", 0.8291, 0.6564, 0.602], ["Si", 0.8357, 0.1702, 0.6037], ["C", 0.1647, 0.6655, 0.5875], ["C", 0.3292, 0.0017, 0.5887], ["C", 0.1641, 0.1684, 0.5888], ["C", 0.3329, 0.5028, 0.5906], ["C", 0.5005, 0.8351, 0.587], ["C", 0.5004, 0.3372, 0.5888], ["C", 0.6671, 0.667, 0.5886], ["C", 0.8341, 0.9995, 0.5915], ["C", 0.6652, 0.1652, 0.5898], ["C", 0.8335, 0.4972, 0.5868], ["C", 0.9931, 0.8266, 0.5873], ["C", 0.9984, 0.3324, 0.5872], ["Si", 0.1662, 0.6661, 0.5464], ["Si", 0.3325, 0.0006, 0.547], ["Si", 0.1659, 0.1671, 0.5472], ["Si", 0.3333, 0.5005, 0.5477], ["Si", 0.5002, 0.8334, 0.5464], ["Si", 0.5001, 0.3346, 0.5471], ["Si", 0.6668, 0.6666, 0.5471], ["Si", 0.8337, 0.0, 0.5479], ["Si", 0.6668, 0.1664, 0.5474], ["Si", 0.8336, 0.4997, 0.5462], ["Si", 0.9979, 0.8315, 0.5465], ["Si", 0.9995, 0.3328, 0.5465], ["C", 0.1667, 0.5, 0.5331], ["C", 0.3333, 0.8333, 0.5331], ["C", 0.1667, 1.0, 0.5331], ["C", 0.3333, 0.3333, 0.5331], ["C", 0.5, 0.6667, 0.5331], ["C", 0.5, 0.1667, 0.5331], ["C", 0.6667, 0.5, 0.5331], ["C", 0.8333, 0.8333, 0.5331], ["C", 0.6667, 1.0, 0.5331], ["C", 0.8333, 0.3333, 0.5331], ["C", 0.0, 0.6667, 0.5331], ["C", 0.0, 0.1667, 0.5331], ["Si", 0.1667, 0.5, 0.4915], ["Si", 0.3333, 0.8333, 0.4915], ["Si", 0.1667, 1.0, 0.4915], ["Si", 0.3333, 0.3333, 0.4915], ["Si", 0.5, 0.6667, 0.4915], ["Si", 0.5, 0.1667, 0.4915], ["Si", 0.6667, 0.5, 0.4915], ["Si", 0.8333, 0.8333, 0.4915], ["Si", 0.6667, 1.0, 0.4915], ["Si", 0.8333, 0.3333, 0.4915], ["Si", 0.0, 0.6667, 0.4915], ["Si", 0.0, 0.1667, 0.4915], ["C", 0.1667, 0.6667, 0.4776], ["C", 0.3333, 0.0, 0.4776], ["C", 0.1667, 0.1667, 0.4776], ["C", 0.3333, 0.5, 0.4776], ["C", 0.5, 0.8333, 0.4776], ["C", 0.5, 0.3333, 0.4776], ["C", 0.6667, 0.6667, 0.4776], ["C", 0.8333, 0.0, 0.4776], ["C", 0.6667, 0.1667, 0.4776], ["C", 0.8333, 0.5, 0.4776], ["C", 0.0, 0.8333, 0.4776], ["C", 0.0, 0.3333, 0.4776], ["Si", 0.1667, 0.6667, 0.4362], ["Si", 0.3333, 0.0, 0.4362], ["Si", 0.1667, 0.1667, 0.4362], ["Si", 0.3333, 0.5, 0.4362], ["Si", 0.5, 0.8333, 0.4362], ["Si", 0.5, 0.3333, 0.4362], ["Si", 0.6667, 0.6667, 0.4362], ["Si", 0.8333, 0.0, 0.4362], ["Si", 0.6667, 0.1667, 0.4362], ["Si", 0.8333, 0.5, 0.4362], ["Si", 0.0, 0.8333, 0.4362], ["Si", 0.0, 0.3333, 0.4362], ["C", 1.0, 0.5, 0.4225], ["C", 0.1667, 0.8333, 0.4225], ["C", 0.0, 0.0, 0.4225], ["C", 0.1667, 0.3333, 0.4225], ["C", 0.3333, 0.6667, 0.4225], ["C", 0.3333, 0.1667, 0.4225], ["C", 0.5, 0.5, 0.4225], ["C", 0.6667, 0.8333, 0.4225], ["C", 0.5, 1.0, 0.4225], ["C", 0.6667, 0.3333, 0.4225], ["C", 0.8333, 0.6667, 0.4225], ["C", 0.8333, 0.1667, 0.4225], ["Si", 1.0, 0.5, 0.3809], ["Si", 0.1667, 0.8333, 0.3809], ["Si", 0.0, 0.0, 0.3809], ["Si", 0.1667, 0.3333, 0.3809], ["Si", 0.3333, 0.6667, 0.3809], ["Si", 0.3333, 0.1667, 0.3809], ["Si", 0.5, 0.5, 0.3809], ["Si", 0.6667, 0.8333, 0.3809], ["Si", 0.5, 1.0, 0.3809], ["Si", 0.6667, 0.3333, 0.3809], ["Si", 0.8333, 0.6667, 0.3809], ["Si", 0.8333, 0.1667, 0.3809], ["C", 0.1667, 0.6667, 0.367], ["C", 0.3333, 0.0, 0.367], ["C", 0.1667, 0.1667, 0.367], ["C", 0.3333, 0.5, 0.367], ["C", 0.5, 0.8333, 0.367], ["C", 0.5, 0.3333, 0.367], ["C", 0.6667, 0.6667, 0.367], ["C", 0.8333, 0.0, 0.367], ["C", 0.6667, 0.1667, 0.367], ["C", 0.8333, 0.5, 0.367], ["C", 0.0, 0.8333, 0.367], ["C", 0.0, 0.3333, 0.367], ["H", 0.1667, 0.6667, 0.3435], ["H", 0.3333, 0.0, 0.3435], ["H", 0.1667, 0.1667, 0.3435], ["H", 0.3333, 0.5, 0.3435], ["H", 0.5, 0.8333, 0.3435], ["H", 0.5, 0.3333, 0.3435], ["H", 0.6667, 0.6667, 0.3435], ["H", 0.8333, 0.0, 0.3435], ["H", 0.6667, 0.1667, 0.3435], ["H", 0.8333, 0.5, 0.3435], ["H", 0.0, 0.8333, 0.3435], ["H", 0.0, 0.3333, 0.3435], ["Si", 0.0037, 0.4994, 0.0033], ["Si", 0.1685, 0.8241, 0.9985], ["Si", 0.9997, 0.0016, 0.0009], ["Si", 0.1669, 0.333, 0.0015], ["Si", 0.3362, 0.6673, 0.0023], ["Si", 0.3236, 0.155, 0.0006], ["Si", 0.4945, 0.4904, 0.9976], ["Si", 0.6649, 0.8395, 0.9981], ["Si", 0.4996, 0.0099, 0.9988], ["Si", 0.6774, 0.3447, 0.9981], ["Si", 0.8377, 0.6698, 0.0003], ["Si", 0.8378, 0.1687, 0.0002], ["C", 0.1692, 0.6655, 0.0161], ["C", 0.3303, 0.9941, 0.0142], ["C", 0.1665, 0.1666, 0.015], ["C", 0.3358, 0.4987, 0.0137], ["C", 0.5012, 0.8399, 0.0129], ["C", 0.4997, 0.3276, 0.0118], ["C", 0.6638, 0.666, 0.0105], ["C", 0.8314, 0.9987, 0.0142], ["C", 0.6714, 0.1727, 0.0118], ["C", 0.8373, 0.5043, 0.0149], ["C", 0.0048, 0.8356, 0.0125], ["C", 0.0009, 0.3321, 0.0155], ["Si", 0.1672, 0.6671, 0.0563], ["Si", 0.3323, 0.9979, 0.0553], ["Si", 0.1667, 0.1666, 0.0558], ["Si", 0.3338, 0.4992, 0.0553], ["Si", 0.5005, 0.8354, 0.0549], ["Si", 0.5001, 0.3321, 0.0544], ["Si", 0.6655, 0.6665, 0.0541], ["Si", 0.8324, 0.9995, 0.0553], ["Si", 0.6676, 0.168, 0.0545], ["Si", 0.8336, 0.5004, 0.0557], ["Si", 0.0016, 0.8339, 0.0548], ["Si", 0.0, 0.3327, 0.0561], ["C", 0.1667, 0.5, 0.069], ["C", 0.3333, 0.8333, 0.069], ["C", 0.1667, 1.0, 0.069], ["C", 0.3333, 0.3333, 0.069], ["C", 0.5, 0.6667, 0.069], ["C", 0.5, 0.1667, 0.069], ["C", 0.6667, 0.5, 0.069], ["C", 0.8333, 0.8333, 0.069], ["C", 0.6667, 1.0, 0.069], ["C", 0.8333, 0.3333, 0.069], ["C", 0.0, 0.6667, 0.069], ["C", 0.0, 0.1667, 0.069], ["Si", 0.1667, 0.5, 0.1107], ["Si", 0.3333, 0.8333, 0.1107], ["Si", 0.1667, 1.0, 0.1107], ["Si", 0.3333, 0.3333, 0.1107], ["Si", 0.5, 0.6667, 0.1107], ["Si", 0.5, 0.1667, 0.1107], ["Si", 0.6667, 0.5, 0.1107], ["Si", 0.8333, 0.8333, 0.1107], ["Si", 0.6667, 1.0, 0.1107], ["Si", 0.8333, 0.3333, 0.1107], ["Si", 0.0, 0.6667, 0.1107], ["Si", 0.0, 0.1667, 0.1107], ["C", 0.1667, 0.6667, 0.1245], ["C", 0.3333, 0.0, 0.1245], ["C", 0.1667, 0.1667, 0.1245], ["C", 0.3333, 0.5, 0.1245], ["C", 0.5, 0.8333, 0.1245], ["C", 0.5, 0.3333, 0.1245], ["C", 0.6667, 0.6667, 0.1245], ["C", 0.8333, 0.0, 0.1245], ["C", 0.6667, 0.1667, 0.1245], ["C", 0.8333, 0.5, 0.1245], ["C", 0.0, 0.8333, 0.1245], ["C", 0.0, 0.3333, 0.1245], ["Si", 0.1667, 0.6667, 0.166], ["Si", 0.3333, 0.0, 0.166], ["Si", 0.1667, 0.1667, 0.166], ["Si", 0.3333, 0.5, 0.166], ["Si", 0.5, 0.8333, 0.166], ["Si", 0.5, 0.3333, 0.166], ["Si", 0.6667, 0.6667, 0.166], ["Si", 0.8333, 0.0, 0.166], ["Si", 0.6667, 0.1667, 0.166], ["Si", 0.8333, 0.5, 0.166], ["Si", 0.0, 0.8333, 0.166], ["Si", 0.0, 0.3333, 0.166], ["C", 1.0, 0.5, 0.1797], ["C", 0.1667, 0.8333, 0.1797], ["C", 0.0, 0.0, 0.1797], ["C", 0.1667, 0.3333, 0.1797], ["C", 0.3333, 0.6667, 0.1797], ["C", 0.3333, 0.1667, 0.1797], ["C", 0.5, 0.5, 0.1797], ["C", 0.6667, 0.8333, 0.1797], ["C", 0.5, 1.0, 0.1797], ["C", 0.6667, 0.3333, 0.1797], ["C", 0.8333, 0.6667, 0.1797], ["C", 0.8333, 0.1667, 0.1797], ["Si", 1.0, 0.5, 0.2213], ["Si", 0.1667, 0.8333, 0.2213], ["Si", 0.0, 0.0, 0.2213], ["Si", 0.1667, 0.3333, 0.2213], ["Si", 0.3333, 0.6667, 0.2213], ["Si", 0.3333, 0.1667, 0.2213], ["Si", 0.5, 0.5, 0.2213], ["Si", 0.6667, 0.8333, 0.2213], ["Si", 0.5, 1.0, 0.2213], ["Si", 0.6667, 0.3333, 0.2213], ["Si", 0.8333, 0.6667, 0.2213], ["Si", 0.8333, 0.1667, 0.2213], ["C", 0.1667, 0.6667, 0.2352], ["C", 0.3333, 0.0, 0.2352], ["C", 0.1667, 0.1667, 0.2352], ["C", 0.3333, 0.5, 0.2352], ["C", 0.5, 0.8333, 0.2352], ["C", 0.5, 0.3333, 0.2352], ["C", 0.6667, 0.6667, 0.2352], ["C", 0.8333, 0.0, 0.2352], ["C", 0.6667, 0.1667, 0.2352], ["C", 0.8333, 0.5, 0.2352], ["C", 0.0, 0.8333, 0.2352], ["C", 0.0, 0.3333, 0.2352], ["H", 0.1667, 0.6667, 0.2587], ["H", 0.3333, 0.0, 0.2587], ["H", 0.1667, 0.1667, 0.2587], ["H", 0.3333, 0.5, 0.2587], ["H", 0.5, 0.8333, 0.2587], ["H", 0.5, 0.3333, 0.2587], ["H", 0.6667, 0.6667, 0.2587], ["H", 0.8333, 0.0, 0.2587], ["H", 0.6667, 0.1667, 0.2587], ["H", 0.8333, 0.5, 0.2587], ["H", 0.0, 0.8333, 0.2587], ["H", 0.0, 0.3333, 0.2587], ["Si", 0.1241, 0.8244, 0.7958], ["O", 0.94, 0.9453, 0.6916], ["O", 0.356, 0.0156, 0.9126], ["O", 0.9977, 0.9273, 0.9046], ["O", 0.0132, 0.1327, 0.8285], ["Si", 0.3869, 0.8695, 0.8297], ["O", 0.7951, 0.4717, 0.8667], ["Si", 0.422, 0.932, 0.8937], ["O", 0.9972, 0.1509, 0.7295], ["O", 0.7187, 0.4697, 0.6818], ["Si", 0.6318, 0.8982, 0.7409], ["B", 0.3253, 0.5708, 0.8378], ["O", 0.2217, 0.8286, 0.823], ["O", 0.2851, 0.1077, 0.9656], ["O", 0.2097, 0.9855, 0.6727], ["O", 0.9145, 0.5498, 0.9195], ["B", 0.1136, 0.8989, 0.7445], ["O", 0.2137, 0.6089, 0.7089], ["O", 0.6284, 0.6486, 0.8703], ["O", 0.9976, 0.3708, 0.6879], ["O", 0.8598, 0.1994, 0.6397], ["O", 0.176, 0.552, 0.9222], ["O", 0.7271, 0.7268, 0.6805], ["O", 0.4259, 0.4342, 0.91], ["O", 0.2897, 0.5314, 0.867], ["O", 0.1202, 0.9983, 0.8598], ["O", 0.1543, 0.0249, 0.7304], ["Si", 0.3015, 0.1622, 0.6717], ["Si", 0.6366, 0.8719, 0.9274], ["B", 0.4545, 0.3849, 0.9359], ["O", 0.0515, 0.2055, 0.7792], ["O", 0.0244, 0.5055, 0.9678], ["O", 0.5214, 0.5288, 0.6401], ["B", 0.7963, 0.4914, 0.8368], ["O", 0.4815, 0.273, 0.9331], ["O", 0.7501, 0.531, 0.7628], ["B", 0.6255, 0.7473, 0.7858], ["O", 0.6349, 0.7234, 0.815], ["O", 0.8657, 0.1776, 0.9643], ["Si", 0.9209, 0.6185, 0.7552], ["O", 0.1907, 0.2032, 0.6881], ["B", 0.4008, 0.8458, 0.6513], ["O", 0.5424, 0.4394, 0.7252], ["Si", 0.3804, 0.7194, 0.7018], ["O", 0.0031, 0.7502, 0.8754], ["B", 0.5964, 0.0931, 0.7958], ["O", 0.2971, 0.7669, 0.8907], ["O", 0.5587, 0.9546, 0.9132], ["Si", 0.583, 0.6743, 0.661], ["Si", 0.2108, 0.5941, 0.8881], ["O", 0.4545, 0.2301, 0.6875], ["Si", 0.1182, 0.0623, 0.8279], ["O", 0.3242, 0.6602, 0.9667], ["Si", 0.172, 0.6305, 0.9524], ["O", 0.0386, 0.9786, 0.6374], ["O", 0.7904, 0.9424, 0.9114], ["Si", 0.386, 0.3653, 0.8125], ["O", 0.674, 0.0631, 0.7339], ["O", 0.4934, 0.049, 0.9635], ["O", 0.4706, 0.46, 0.962], ["O", 0.9978, 0.4851, 0.6368], ["B", 0.9361, 0.0088, 0.9105], ["O", 0.7368, 0.8631, 0.7222], ["O", 0.455, 0.6423, 0.6839], ["O", 0.7146, 0.3909, 0.9627], ["Si", 0.0605, 0.4721, 0.7175], ["B", 0.6421, 0.1661, 0.7427], ["O", 0.6916, 0.569, 0.92], ["B", 0.8242, 0.2867, 0.8154], ["O", 0.3342, 0.2017, 0.6372], ["O", 0.9617, 0.3141, 0.8126], ["O", 0.3382, 0.7126, 0.6369], ["O", 0.456, 0.9719, 0.8589], ["O", 0.4759, 0.9655, 0.8018], ["Si", 0.0091, 0.1748, 0.9521], ["O", 0.3784, 0.7127, 0.8299], ["O", 0.7976, 0.3983, 0.8174], ["Si", 0.5832, 0.4933, 0.7587], ["O", 0.5227, 0.4383, 0.8347], ["B", 0.8007, 0.8448, 0.6982], ["O", 0.1734, 0.7844, 0.9625], ["O", 0.5826, 0.642, 0.7649], ["O", 0.6782, 0.3544, 0.6368], ["O", 0.0573, 0.5416, 0.8725], ["Si", 0.0, 0.3484, 0.6528], ["B", 0.0075, 0.2175, 0.8068], ["Si", 0.9397, 0.5826, 0.8845], ["O", 0.4562, 0.3757, 0.7801], ["O", 0.4639, 0.7909, 0.7321], ["O", 0.7113, 0.1473, 0.8144], ["O", 0.4753, 0.9761, 0.637], ["B", 0.0452, 0.2506, 0.7514], ["O", 0.5373, 0.7065, 0.9174], ["B", 0.7391, 0.4828, 0.6521], ["O", 0.1517, 0.3148, 0.9654], ["Si", 0.5961, 0.3522, 0.7041], ["O", 0.2788, 0.196, 0.8197], ["O", 0.9553, 0.5254, 0.7316], ["Si", 0.5692, 0.5886, 0.9029], ["Si", 0.791, 0.5375, 0.942], ["O", 0.6027, 0.1704, 0.771], ["O", 0.8129, 0.6164, 0.6377], ["O", 0.0083, 0.658, 0.7864], ["Si", 0.4038, 0.1057, 0.9432], ["O", 0.9961, 0.0255, 0.9655], ["O", 0.6346, 0.8108, 0.6381], ["Si", 0.0679, 0.0792, 0.7094], ["O", 0.2077, 0.8965, 0.7649], ["O", 0.6607, 0.2705, 0.7231], ["B", 0.0408, 0.8912, 0.8796], ["O", 0.3138, 0.4693, 0.8173], ["O", 0.0854, 0.3895, 0.745], ["B", 0.1207, 0.9227, 0.6493], ["O", 0.9779, 0.7782, 0.7398], ["O", 0.6579, 0.8682, 0.9627], ["O", 0.1409, 0.3437, 0.639], ["O", 0.3957, 0.8494, 0.6809], ["O", 0.0563, 0.9263, 0.8052], ["O", 0.657, 0.8809, 0.7758], ["O", 0.1379, 0.8177, 0.6358], ["Si", 0.645, 0.6092, 0.8369], ["O", 0.0158, 0.155, 0.9173], ["O", 0.7925, 0.6125, 0.8276], ["O", 0.8541, 0.6716, 0.9647]]}, "definitions": "The barrier for holes is the channel's valence edge less the insulator's, and that for electrons is the insulator's conduction edge less the channel's. By our own rule, the glass's valence edge passes over one filled level for every 20 anions, which in oxides usually puts it 0.2 to 0.7 eV under the highest, and with nitrogen can put it further. Its conduction edge passes over up to as many empty levels that are spread over fewer than ten atoms.", "run_times": ["r²SCAN and HSE06 on the channel's crystal (8 atoms): 8 s on 16 vCPUs (Intel Xeon).", "melt, quench and vibrations of the glass with PET-MAD, 6 runs (126 atoms): 2,717 to 3,313 s each on 4 vCPUs (AMD EPYC).", "r²SCAN relaxation of the glass in the DFT code, 6 runs (126 atoms): 132 to 753 s each on 16 vCPUs (AMD EPYC, Intel Xeon).", "levels of the glass in the DFT code, once with HSE06 and twice with dielectric-dependent PBE0, 6 runs (126 atoms): 256 to 640 s each on 16 vCPUs (AMD EPYC, Intel Xeon).", "melt and quench of the insulator on the channel with PET-MAD, 10 runs (292 atoms): 776 to 1,796 s each on 16 vCPUs (AMD EPYC, Intel Xeon).", "r²SCAN relaxation of the stack in the DFT code, 10 runs (388 atoms): 142 to 260 s each on 16 vCPUs (AMD EPYC, Intel Xeon)."]}